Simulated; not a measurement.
{"formula": "Nd2Ni5B4", "space_group": "C2/m", "property": "relaxed structure and formation energy", "method": {"name": "r²SCAN", "program": "our DFT code", "known_error": "On compounds of trivalent lanthanides with 4f in the core in our tests, it missed measured volumes by 1.5% and five formation enthalpies by 0.1 eV per atom on average. Its competing phases and elements may have used one too. Put on one zero, their energies agreed within 0.13 meV per atom in nine of ten, but about one magnetic run in fifty ended in another state."}, "notes": ["A learned potential took the relaxation's first steps, and DFT finished it. No distortion of lower symmetry was looked for, except any that an order of spins or orbitals brings, so the crystal may be unstable against one.", "The hull is built from a list of measured and predicted phases of these elements, in the same method. Most of those were relaxed by a learned potential and then loosely by DFT, which in a few left the potential's cell as it was.", "The states at the Fermi level are averaged over about 0.1 eV.", "A label such as Ni1 counts that element's sites, in the structure's order.", "The formation energy is relative to double hcp Nd, ferromagnetic fcc Ni and α-rhombohedral B.", "Our list of phases has no other structure of this formula, so none was compared.", "Nd is calculated as trivalent, with its 4f electrons held in the core, so their moment and levels are left out. Its PAW file is pslibrary's, regenerated with an added f projector that was set by agreement with VASP.", "Holding 4f in the core leaves false steps in formation energy from one lanthanide to the next. The energy above the hull mostly cancels these steps. A frozen 4f shell overstates the lanthanides' contraction. In our r²SCAN tests against measured cells, insulators' volumes were typically 2% too large with Pr or Nd and 1 to 2% too small with Dy to Tm, against 0.5% too large with Y, La or Lu."], "structure": {"cell": {"a": 9.743, "b": 5.074, "c": 6.748, "beta": 125.68}, "sites": [["Nd", "4i", 0.2744, 0, 0.8508], ["Ni", "2a", 0, 0, 0], ["Ni", "8j", 0.0756, 0.2529, 0.3726], ["B", "4i", 0.221, 0, 0.3404], ["B", "4i", 0.4011, 0, 0.3598]], "relaxed_in": "r²SCAN", "before_relaxation": {"source": "a measured one from the Crystallography Open Database", "space_group": "C2/m", "cell": {"a": 9.783, "b": 5.097, "c": 6.765, "beta": 125.69}, "sites": [["Nd", "4i", 0.2741, 0, 0.8513], ["Ni", "2a", 0, 0, 0], ["Ni", "8j", 0.0743, 0.251, 0.3707], ["B", "4i", 0.222, 0, 0.341], ["B", "4i", 0.402, 0, 0.361]]}}, "values": {"formation_energy_eV_per_atom": -0.486, "energy_above_hull_meV_per_atom": 3, "band_gap_eV": 0.0, "states_at_fermi_level_per_eV_per_atom": 0.47, "unenhanced_sommerfeld_coefficient_mJ_per_K2_per_mol_of_atoms": 1.1, "density_g_per_cm3": 7.66, "volume_Å3_per_atom": 12.32, "magnetic_order_without_4f_moments": "none", "dimensions_of_bonding": 3, "is_polar": false, "nearest_neighbours_Å": {"B–B": 1.68, "Ni–B": 2.02, "Nd–B": 2.86}, "neighbours": {"Nd": "6 B at 2.86 to 3.17 Å, 11 Ni at 2.92 to 3.36 Å and 3 Nd (2 at 3.44 and 1 at 3.61 Å) [1 more B at 3.63 Å]", "Ni1": "2 B at 2.04 Å (180° apart), 4 Ni at 2.52 Å and 6 Nd (4 at 3.11 and 2 at 3.36 Å)", "Ni2": "4 B at 2.02 to 2.18 Å, 5 Ni at 2.51 to 2.84 Å and 4 Nd (2 at 2.92, 1 at 3.09 and 1 at 3.24 Å)", "B1": "1 B at 1.68 Å, 5 Ni (2 at 2.02, 1 at 2.04 and 2 at 2.18 Å) and 2 Nd at 2.86 Å", "B2": "2 B at 1.68 and 1.74 Å (122° apart), 4 Ni (2 at 2.07 and 2 at 2.10 Å) and 3 Nd (1 at 2.89 and 2 at 2.92 Å)"}, "lowest_mixture_of_other_formulas": [{"formula": "NdNi2B2", "space_group": "C2/c", "share_of_atoms": 0.747, "formation_energy_eV_per_atom": -0.514, "structure_is_by_analogy": true}, {"formula": "NdNi3B", "space_group": "Imma", "share_of_atoms": 0.13, "formation_energy_eV_per_atom": -0.429, "structure_is_by_analogy": true}, {"formula": "NdNi12B6", "space_group": "Cmc2_1", "share_of_atoms": 0.123, "formation_energy_eV_per_atom": -0.404, "structure_is_from": "the Materials Project"}], "energy_above_that_mixture_meV_per_atom": 3}, "measured": ["Measured at an unlisted temperature: a = 9.783 Å, b = 5.097 Å, c = 6.765 Å and β = 125.69° (Kristallografiya 30, 1005, 1985; COD 1511493). The relaxed volume is 1.1% smaller. In the measured cell, the relaxed fractional coordinates put every atom within 0.02 Å of its measured place.", "Measured: volume 12.45 Å³/atom (diffraction)."], "notes_on_the_results": {"notes": ["The relaxed crystal is itself among the listed phases, one from the Materials Project, and the Materials Project or the COD lists a sample in its space group.", "No lower state came from starting with parallel or opposed spins."]}, "run_times": {"relaxation_and_ground_state": ["Our DFT code, r²SCAN single point, 3 runs (11 atoms): from 11 s (288 k-points, light settings) to 17 s (72 k-points, spin-polarised) on 4 vCPUs (AMD EPYC), summing to 43 s.", "Our DFT code, r²SCAN single point, 9 runs: from 10 s (11 atoms, 288 k-points, spin-polarised, light settings) to 23 s (22 atoms, 144 k-points, spin-polarised, light settings) on 16 vCPUs (AMD EPYC), summing to 2.0 min.", "Our DFT code, r²SCAN relaxation (11 atoms, 288 k-points, 5 steps): 15 s on 16 vCPUs (AMD EPYC).", "Our DFT code, r²SCAN single point with band energies (11 atoms, 320 k-points, bands at 429 k-points): 17 s on 16 vCPUs (AMD EPYC).", "Together these used 43 vCPU-minutes."]}}